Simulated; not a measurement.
{"formula": "Rb4AsCl", "space_group": "I4_1/amd", "property": "orbital make-up of the electronic states", "method": {"name": "r²SCAN+rVV10, with Löwdin's projections of the states", "program": "our DFT code", "known_error": "In our tests on 61 crystals, our DFT code and VASP agreed within 0.05 eV on a centre and 1 point on a share nine times in ten, but another choice of orbitals often changes a share by 10 to 60% of itself, and typically moves a centre by 0.1 eV, or by 0.3 for an early metal's d and 0.7 for a metal's p."}, "notes": ["Our DFT code projects the states on free atoms' orbitals, made orthogonal by Löwdin's method, and our own script averages over energy, so counts and shares are approximate.", "A shell's centre is the mean energy of the middle 80% of its filled states, over all its element's atoms, and its marks are the means around their 10% and 90% points. Its count includes its share of the bonds, so a formally empty shell has one too.", "Energies are from the valence-band top, and states are counted down to −17 eV. A shell may have gaps between its marks, so its centre is a mean and needn't be a level. Weight in a distant band can pull a mark far out, and the centre too.", "The shares of the highest filled and the lowest empty state are means over any states that are degenerate with them. Those within 0.3 eV can differ, since a flatter band nearby can outweigh that state.", "These states are calculated without spin–orbit coupling, which would split Rb 4p."], "caution": "Some of these results are doubtful; see the notes after them.", "values": {"filled_shells": {"Rb 4p": {"electrons_per_atom": 6.0, "centre_eV": -12.48, "lower_mark_eV": -12.7, "upper_mark_eV": -12.2}, "As 4s": {"electrons_per_atom": 1.8, "centre_eV": -8.46, "lower_mark_eV": -8.7, "upper_mark_eV": -8.4}, "As 4p": {"electrons_per_atom": 4.7, "centre_eV": -0.38, "lower_mark_eV": -0.7, "upper_mark_eV": -0.1}, "Cl 3p": {"electrons_per_atom": 5.8, "centre_eV": -4.99, "lower_mark_eV": -5.0, "upper_mark_eV": -4.9}}, "shares_within_0.3_eV_of_the_valence_band_top_percent": {"As 4p": 88, "the rest": 12}, "shares_within_0.3_eV_of_the_conduction_band_bottom_percent": {"As 4p": 13, "As 4s": 10, "the rest": 78}, "shares_of_the_highest_filled_state_percent": {"As 4p": 93, "the rest": 7}, "shares_of_the_lowest_empty_state_percent": {"As 4s": 11, "the rest": 89}}, "structure": {"origin_choice": 2, "cell": {"a": 7.951, "c": 16.263}, "sites": [["Rb", "16f", 0.2458, 0, 0], ["As", "4a", 0, 0.75, 0.125], ["Cl", "4b", 0, 0.25, 0.375]], "relaxed_in": "r²SCAN+rVV10", "starting_structure": "a calculated one from the Alexandria database"}, "ground_state": {"method": "r²SCAN+rVV10", "program": "our DFT code", "energy_above_hull_meV_per_atom": 39, "magnetic_order": "none"}, "notes_on_the_results": {"notes": ["The highest energy at which Rb 4p holds most of the states is −12.09 eV, and the next band begins 3.50 eV above that.", "The rest of the states lies in shells that aren't named, such as most elements' outer s, or in no orbital, as between the atoms. At the conduction-band bottom it is so large that the named shells are a poor description. Most metals' empty p shells aren't projected on, so their neighbours' counts and shares take in part of that weight.", "The remaining notes are on the crystal's structure and ground state.", "The crystal's relaxation began in space group C2/c with 12 atoms in the primitive cell, and ended within 0.03 Å of the higher symmetry of space group I4_1/amd.", "In r²SCAN+rVV10, a gap as narrow as this crystal's is often half the real one, or less."]}, "run_times": {"this_property": ["Our DFT code, r²SCAN+rVV10 single point with density of states (12 atoms, 4×4×4 k-mesh, 8×8×8 k-mesh for the density of states): 27 s on 16 vCPUs (AMD EPYC)."]}}